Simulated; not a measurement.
{"formula": "Fe2Sb3Se", "space_group": "Pm", "property": "plasma frequency and Fermi velocity", "method": {"name": "r²SCAN", "program": "The DFT code and BoltzTraP2 26.3.1", "known_error": "In our tests on 28 metals, its plasma frequencies missed the measured ones by 13% in the median and were mostly too high, most of all in the magnets Fe and FeSn, at 1.7 and 2.6 times the measured."}, "notes": ["BoltzTraP2 interpolated the bands from 468 irreducible k-points. The sums over the Fermi surface are at 300 K, without spin–orbit coupling. The plasma frequency is Drude's, unscreened. All electrons are taken to have one mean free path λ, which isn't calculated. Correlations that make electrons heavier are left out.", "These are the figures of the magnetic order that is given, and can change much with that order.", "The remaining notes are on the crystal's structure and ground state.", "r²SCAN can give a metal moments that are too large, or that the real one lacks, and can choose the wrong order.", "r²SCAN puts the magnetic metals Cr, Fe and Co too low in energy beside many of their compounds, so this crystal's energy above the hull may be too high."], "structure": {"cell": {"a": 5.452, "b": 3.463, "c": 6.394, "beta": 91.58}, "sites": [["Fe", "1a", 0, 0, 0], ["Fe", "1b", 0.4731, 0.5, 0.4808], ["Sb", "1a", 0.1792, 0, 0.6372], ["Sb", "1a", 0.7827, 0, 0.3457], ["Sb", "1b", 0.6853, 0.5, 0.8505], ["Se", "1b", 0.286, 0.5, 0.1298]], "relaxed_in": "r²SCAN", "starting_structure": "a calculated one from the Open Quantum Materials Database"}, "values": {"plasma_frequency_eV": 2.53, "rms_fermi_velocity_1e5_m_per_s": 3.69, "resistivity_times_mean_free_path_1e-16_ohm_m2": 30.7, "lowest_plasma_frequency_eV": 1.71, "highest_plasma_frequency_eV": 3.66, "resistivity_times_mean_free_path_along_best_axis_1e-16_ohm_m2": 15.8, "resistivity_times_mean_free_path_along_worst_axis_1e-16_ohm_m2": 61.8, "spin_polarisation_of_current_percent": -4}, "ground_state": {"method": "r²SCAN", "program": "dft", "energy_above_hull_meV_per_atom": 121, "magnetic_order": "ferrimagnetic"}, "notes_on_the_results": {"notes": ["The plasma frequency is 3.66 eV along b, 1.73 along c and 1.71 normal to the bc plane, with a root mean square of 2.53.", "The resistivity times λ is 15.8 × 10⁻¹⁶ Ω m² along b, 55.3 at 7° from [101] and 61.8 at 2° from [10−1], with a harmonic mean of 30.7.", "The mean plasma frequency is 1.76 eV for the majority spin and 1.83 eV for the minority spin, which add in squares. In these sums the two spins have 0.11 and 0.25 states per eV and atom, with root-mean-square velocities of 4.59 and 3.20 × 10⁵ m/s. With one relaxation time, the current's spin polarisation is 4%, in favour of the minority spin."]}, "run_times": {"this_property": ["r²SCAN single point with band energies, 3 runs (6 atoms, 720 k-points, spin-polarised): from 33 s (bands at 171 k-points) to 39 s (bands at 468 k-points) on 16 vCPUs (AMD EPYC), summing to 1.8 min.", "BoltzTraP2, band interpolation and Boltzmann transport, 2 runs (6 atoms): 5 s (10 bands, 171 irreducible k-points) and 7 s (11 bands, 468 irreducible k-points) on 4 vCPUs (AMD EPYC).", "Together these used 30 vCPU-minutes."]}}